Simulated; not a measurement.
{"material": "amorphous Y₀.₉Al₀.₁O₁.₅ on GaN", "family": "amorphous insulators on GaN and silicon carbide", "design": {"channel": "GaN", "host": "Y", "guest": "Al", "share": 0.1, "nitrogen": 0}, "what": "one periodic stack of amorphous Y₀.₉Al₀.₁O₁.₅ and GaN(0001), with two interfaces", "formula": "Al4Ga120Y38H18N120O72", "method": "Quenched from the melt with the learned potential PET-MAD, and partly relaxed in r²SCAN with the channel's inner planes held. The barriers use this stack's line-up, HSE06 edges for the channel, and dielectric-dependent PBE0 edges for the vibrating glass. The channel is two mirrored halves, whose backs are capped with hydrogen and face each other across a gap.", "check_against_measurements": {"summary": "Barriers for holes were compared with 18 photoemission values from three groups, mostly of simple oxides on GaN. A change of insulator within one group's values was 0.63 eV off, against 1.03 eV for predicting no change, but among the metal oxides alone it was hardly better than predicting no change. Barriers for electrons failed the same check (1.6 eV off, no better than no change), and oxynitrides, the interface's own dipole and the other properties are unchecked.", "properties": {"barrier for holes": {"bar": "missed, with an error in a change of 0.63 eV, where 0.5 was allowed and predicting no change gives 1.03", "least_change_taken_as_resolved": "0.65 eV"}}, "failed": {"barrier for electrons": "an error in a change of 1.63 eV, against a bar of 0.50 and 1.60 for predicting no change"}}, "known_limit": "Against 12 measured cases on GaN and SiC, ten of this method's conduction edges were within about 0.8 eV, as often high as low. MgO's was about 3 eV too low, and that of an oxide of Al and Ti 1.5 eV too high. So a change in the barrier for electrons between insulators was no better than predicting none.", "caveats": ["By our own rule, a cell is partly crystallised if its cations' strongest Bragg peak is over half a perfect crystal's. Glassy ones have 0.15 to 0.4 of it, and some lie between.", "The hybrid's gaps of these glasses can miss those of real films by about 2 eV either way. Silica's is 9.9 eV against a measured 8.9 (Afanas'ev and Stesmans, 2000), and MgO's barriers on GaN are 2.3 eV for holes and 0.1 for electrons, against a measured 1.2 and 2.8 (Supardan and colleagues, 2019)."], "quench_ps": 13.8, "partly_crystallised": false, "strongest_bragg_peak_of_the_cations": 0.348, "barriers_ev": {"electrons": 1.88, "holes": 0.81}, "r2scan_gap_at_one_k_point_ev": 2.28, "largest_force_left_ev_angstrom": 0.129, "structure_from_learned_potential": {"lattice_angstrom": [[9.567, 5.524, 0.0], [-9.567, 5.524, 0.0], [0.0, 0.0, 46.622]], "sites_fractional": [["Ga", 0.0036, 0.5038, 0.6021], ["Ga", 0.1669, 0.8336, 0.6018], ["Ga", 0.0049, 0.9997, 0.603], ["Ga", 0.1677, 0.3355, 0.5943], ["Ga", 0.3318, 0.6698, 0.6056], ["Ga", 0.3386, 0.169, 0.602], ["Ga", 0.5, 0.5047, 0.6023], ["Ga", 0.6682, 0.8356, 0.6006], ["Ga", 0.4998, 0.0001, 0.5942], ["Ga", 0.6674, 0.336, 0.6035], ["Ga", 0.8305, 0.6654, 0.6055], ["Ga", 0.8393, 0.1679, 0.5998], ["N", 0.1697, 0.6689, 0.5881], ["N", 0.3338, 0.0018, 0.5869], ["N", 0.17, 0.1679, 0.5882], ["N", 0.3332, 0.5055, 0.5882], ["N", 0.4979, 0.8317, 0.5877], ["N", 0.5028, 0.3375, 0.5885], ["N", 0.6669, 0.6683, 0.5882], ["N", 0.8385, 0.0003, 0.5876], ["N", 0.669, 0.1686, 0.5882], ["N", 0.8337, 0.5003, 0.5891], ["N", 0.9984, 0.8314, 0.5889], ["N", 0.0022, 0.3372, 0.5863], ["Ga", 0.1675, 0.6668, 0.5466], ["Ga", 0.3314, 0.9997, 0.545], ["Ga", 0.1666, 0.1648, 0.5455], ["Ga", 0.3355, 0.503, 0.5458], ["Ga", 0.4993, 0.8309, 0.5455], ["Ga", 0.5009, 0.3343, 0.5466], ["Ga", 0.6678, 0.6665, 0.5466], ["Ga", 0.8344, 0.9994, 0.546], ["Ga", 0.6683, 0.1691, 0.5454], ["Ga", 0.8334, 0.5009, 0.5471], ["Ga", 0.9986, 0.8319, 0.547], ["Ga", 0.9994, 0.3347, 0.5447], ["N", 0.0, 0.5, 0.5324], ["N", 0.1667, 0.8333, 0.5324], ["N", 0.0, 0.0, 0.5324], ["N", 0.1667, 0.3333, 0.5324], ["N", 0.3333, 0.6667, 0.5324], ["N", 0.3333, 0.1667, 0.5324], ["N", 0.5, 0.5, 0.5324], ["N", 0.6667, 0.8333, 0.5324], ["N", 0.5, 0.0, 0.5324], ["N", 0.6667, 0.3333, 0.5324], ["N", 0.8333, 0.6667, 0.5324], ["N", 0.8333, 0.1667, 0.5324], ["Ga", 0.0, 0.5, 0.4904], ["Ga", 0.1667, 0.8333, 0.4904], ["Ga", 0.0, 0.0, 0.4904], ["Ga", 0.1667, 0.3333, 0.4904], ["Ga", 0.3333, 0.6667, 0.4904], ["Ga", 0.3333, 0.1667, 0.4904], ["Ga", 0.5, 0.5, 0.4904], ["Ga", 0.6667, 0.8333, 0.4904], ["Ga", 0.5, 0.0, 0.4904], ["Ga", 0.6667, 0.3333, 0.4904], ["Ga", 0.8333, 0.6667, 0.4904], ["Ga", 0.8333, 0.1667, 0.4904], ["N", 0.1667, 0.6667, 0.4767], ["N", 0.3333, 1.0, 0.4767], ["N", 0.1667, 0.1667, 0.4767], ["N", 0.3333, 0.5, 0.4767], ["N", 0.5, 0.8333, 0.4767], ["N", 0.5, 0.3333, 0.4767], ["N", 0.6667, 0.6667, 0.4767], ["N", 0.8333, 1.0, 0.4767], ["N", 0.6667, 0.1667, 0.4767], ["N", 0.8333, 0.5, 0.4767], ["N", 0.0, 0.8333, 0.4767], ["N", 1.0, 0.3333, 0.4767], ["Ga", 0.1667, 0.6667, 0.4347], ["Ga", 0.3333, 1.0, 0.4347], ["Ga", 0.1667, 0.1667, 0.4347], ["Ga", 0.3333, 0.5, 0.4347], ["Ga", 0.5, 0.8333, 0.4347], ["Ga", 0.5, 0.3333, 0.4347], ["Ga", 0.6667, 0.6667, 0.4347], ["Ga", 0.8333, 1.0, 0.4347], ["Ga", 0.6667, 0.1667, 0.4347], ["Ga", 0.8333, 0.5, 0.4347], ["Ga", 0.0, 0.8333, 0.4347], ["Ga", 1.0, 0.3333, 0.4347], ["N", 0.0, 0.5, 0.421], ["N", 0.1667, 0.8333, 0.421], ["N", 0.0, 0.0, 0.421], ["N", 0.1667, 0.3333, 0.421], ["N", 0.3333, 0.6667, 0.421], ["N", 0.3333, 0.1667, 0.421], ["N", 0.5, 0.5, 0.421], ["N", 0.6667, 0.8333, 0.421], ["N", 0.5, 0.0, 0.421], ["N", 0.6667, 0.3333, 0.421], ["N", 0.8333, 0.6667, 0.421], ["N", 0.8333, 0.1667, 0.421], ["Ga", 0.0, 0.5, 0.379], ["Ga", 0.1667, 0.8333, 0.379], ["Ga", 0.0, 0.0, 0.379], ["Ga", 0.1667, 0.3333, 0.379], ["Ga", 0.3333, 0.6667, 0.379], ["Ga", 0.3333, 0.1667, 0.379], ["Ga", 0.5, 0.5, 0.379], ["Ga", 0.6667, 0.8333, 0.379], ["Ga", 0.5, 0.0, 0.379], ["Ga", 0.6667, 0.3333, 0.379], ["Ga", 0.8333, 0.6667, 0.379], ["Ga", 0.8333, 0.1667, 0.379], ["N", 0.1667, 0.6667, 0.3653], ["N", 0.3333, 1.0, 0.3653], ["N", 0.1667, 0.1667, 0.3653], ["N", 0.3333, 0.5, 0.3653], ["N", 0.5, 0.8333, 0.3653], ["N", 0.5, 0.3333, 0.3653], ["N", 0.6667, 0.6667, 0.3653], ["N", 0.8333, 1.0, 0.3653], ["N", 0.6667, 0.1667, 0.3653], ["N", 0.8333, 0.5, 0.3653], ["N", 0.0, 0.8333, 0.3653], ["N", 1.0, 0.3333, 0.3653], ["H", 0.3333, 1.0, 0.3434], ["H", 0.1667, 0.1667, 0.3434], ["H", 0.3333, 0.5, 0.3434], ["H", 0.5, 0.8333, 0.3434], ["H", 0.6667, 0.6667, 0.3434], ["H", 0.6667, 0.1667, 0.3434], ["H", 0.8333, 0.5, 0.3434], ["H", 0.0, 0.8333, 0.3434], ["H", 1.0, 0.3333, 0.3434], ["Ga", 0.0014, 0.5038, 0.001], ["Ga", 0.1671, 0.8353, 0.9978], ["Ga", 0.9955, 0.001, 0.9965], ["Ga", 0.1651, 0.3333, 0.0015], ["Ga", 0.3326, 0.6667, 0.0094], ["Ga", 0.3342, 0.1706, 0.997], ["Ga", 0.4984, 0.5016, 0.0016], ["Ga", 0.6633, 0.832, 0.0006], ["Ga", 0.5003, 0.0067, 0.0019], ["Ga", 0.668, 0.3382, 0.9972], ["Ga", 0.8344, 0.6681, 0.9991], ["Ga", 0.8316, 0.1715, 0.0005], ["N", 0.1675, 0.6719, 0.0146], ["N", 0.3291, 0.0029, 0.0131], ["N", 0.1652, 0.1646, 0.0125], ["N", 0.3313, 0.4998, 0.016], ["N", 0.4989, 0.8361, 0.0149], ["N", 0.4983, 0.3336, 0.013], ["N", 0.668, 0.6677, 0.014], ["N", 0.831, 0.0015, 0.013], ["N", 0.6672, 0.1725, 0.0143], ["N", 0.8341, 0.5025, 0.0134], ["N", 0.0007, 0.8361, 0.0122], ["N", 0.9998, 0.3365, 0.0145], ["Ga", 0.1645, 0.6678, 0.0569], ["Ga", 0.3319, 0.0007, 0.0551], ["Ga", 0.1667, 0.165, 0.0547], ["Ga", 0.3332, 0.4979, 0.0575], ["Ga", 0.5023, 0.8359, 0.0571], ["Ga", 0.4998, 0.3319, 0.055], ["Ga", 0.6676, 0.6669, 0.0557], ["Ga", 0.8343, 0.0007, 0.0551], ["Ga", 0.6676, 0.1687, 0.0557], ["Ga", 0.8322, 0.4998, 0.0552], ["Ga", 1.0, 0.8341, 0.0545], ["Ga", 0.9997, 0.3335, 0.056], ["N", 0.0, 0.5, 0.0694], ["N", 0.1667, 0.8333, 0.0694], ["N", 0.0, 0.0, 0.0694], ["N", 0.1667, 0.3333, 0.0694], ["N", 0.3333, 0.6667, 0.0694], ["N", 0.3333, 0.1667, 0.0694], ["N", 0.5, 0.5, 0.0694], ["N", 0.6667, 0.8333, 0.0694], ["N", 0.5, 0.0, 0.0694], ["N", 0.6667, 0.3333, 0.0694], ["N", 0.8333, 0.6667, 0.0694], ["N", 0.8333, 0.1667, 0.0694], ["Ga", 0.0, 0.5, 0.1114], ["Ga", 0.1667, 0.8333, 0.1114], ["Ga", 0.0, 0.0, 0.1114], ["Ga", 0.1667, 0.3333, 0.1114], ["Ga", 0.3333, 0.6667, 0.1114], ["Ga", 0.3333, 0.1667, 0.1114], ["Ga", 0.5, 0.5, 0.1114], ["Ga", 0.6667, 0.8333, 0.1114], ["Ga", 0.5, 0.0, 0.1114], ["Ga", 0.6667, 0.3333, 0.1114], ["Ga", 0.8333, 0.6667, 0.1114], ["Ga", 0.8333, 0.1667, 0.1114], ["N", 0.1667, 0.6667, 0.1251], ["N", 0.3333, 1.0, 0.1251], ["N", 0.1667, 0.1667, 0.1251], ["N", 0.3333, 0.5, 0.1251], ["N", 0.5, 0.8333, 0.1251], ["N", 0.5, 0.3333, 0.1251], ["N", 0.6667, 0.6667, 0.1251], ["N", 0.8333, 1.0, 0.1251], ["N", 0.6667, 0.1667, 0.1251], ["N", 0.8333, 0.5, 0.1251], ["N", 0.0, 0.8333, 0.1251], ["N", 1.0, 0.3333, 0.1251], ["Ga", 0.1667, 0.6667, 0.1671], ["Ga", 0.3333, 1.0, 0.1671], ["Ga", 0.1667, 0.1667, 0.1671], ["Ga", 0.3333, 0.5, 0.1671], ["Ga", 0.5, 0.8333, 0.1671], ["Ga", 0.5, 0.3333, 0.1671], ["Ga", 0.6667, 0.6667, 0.1671], ["Ga", 0.8333, 1.0, 0.1671], ["Ga", 0.6667, 0.1667, 0.1671], ["Ga", 0.8333, 0.5, 0.1671], ["Ga", 0.0, 0.8333, 0.1671], ["Ga", 1.0, 0.3333, 0.1671], ["N", 0.0, 0.5, 0.1809], ["N", 0.1667, 0.8333, 0.1809], ["N", 0.0, 0.0, 0.1809], ["N", 0.1667, 0.3333, 0.1809], ["N", 0.3333, 0.6667, 0.1809], ["N", 0.3333, 0.1667, 0.1809], ["N", 0.5, 0.5, 0.1809], ["N", 0.6667, 0.8333, 0.1809], ["N", 0.5, 0.0, 0.1809], ["N", 0.6667, 0.3333, 0.1809], ["N", 0.8333, 0.6667, 0.1809], ["N", 0.8333, 0.1667, 0.1809], ["Ga", 0.0, 0.5, 0.2228], ["Ga", 0.1667, 0.8333, 0.2228], ["Ga", 0.0, 0.0, 0.2228], ["Ga", 0.1667, 0.3333, 0.2228], ["Ga", 0.3333, 0.6667, 0.2228], ["Ga", 0.3333, 0.1667, 0.2228], ["Ga", 0.5, 0.5, 0.2228], ["Ga", 0.6667, 0.8333, 0.2228], ["Ga", 0.5, 0.0, 0.2228], ["Ga", 0.6667, 0.3333, 0.2228], ["Ga", 0.8333, 0.6667, 0.2228], ["Ga", 0.8333, 0.1667, 0.2228], ["N", 0.1667, 0.6667, 0.2366], ["N", 0.3333, 1.0, 0.2366], ["N", 0.1667, 0.1667, 0.2366], ["N", 0.3333, 0.5, 0.2366], ["N", 0.5, 0.8333, 0.2366], ["N", 0.5, 0.3333, 0.2366], ["N", 0.6667, 0.6667, 0.2366], ["N", 0.8333, 1.0, 0.2366], ["N", 0.6667, 0.1667, 0.2366], ["N", 0.8333, 0.5, 0.2366], ["N", 0.0, 0.8333, 0.2366], ["N", 1.0, 0.3333, 0.2366], ["H", 0.3333, 1.0, 0.2584], ["H", 0.1667, 0.1667, 0.2584], ["H", 0.3333, 0.5, 0.2584], ["H", 0.5, 0.8333, 0.2584], ["H", 0.6667, 0.6667, 0.2584], ["H", 0.6667, 0.1667, 0.2584], ["H", 0.8333, 0.5, 0.2584], ["H", 0.0, 0.8333, 0.2584], ["H", 1.0, 0.3333, 0.2584], ["O", 0.4623, 0.6219, 0.8505], ["O", 0.9796, 0.0943, 0.7978], ["Y", 0.7541, 0.9663, 0.7318], ["O", 0.4948, 0.0081, 0.9634], ["O", 0.9081, 0.4954, 0.6959], ["Y", 0.5561, 0.8725, 0.8058], ["O", 0.6386, 0.8178, 0.9616], ["Y", 0.5624, 0.4969, 0.8625], ["O", 0.1301, 0.6626, 0.8485], ["O", 0.665, 0.3453, 0.9586], ["O", 0.2099, 0.5721, 0.7045], ["O", 0.6034, 0.0506, 0.7447], ["O", 0.3352, 0.7261, 0.8919], ["O", 0.3607, 0.3338, 0.7462], ["Y", 0.2811, 0.4244, 0.7141], ["O", 0.3365, 0.1785, 0.9553], ["O", 0.6626, 0.8581, 0.6393], ["O", 0.5324, 0.5338, 0.6984], ["O", 0.8059, 0.6367, 0.7426], ["O", 0.916, 0.6047, 0.8065], ["Y", 0.1163, 0.1538, 0.7605], ["O", 0.8408, 0.1881, 0.961], ["Y", 0.3799, 0.8393, 0.9338], ["O", 0.2499, 0.0529, 0.741], ["O", 0.3636, 0.8514, 0.7829], ["Y", 0.4883, 0.3441, 0.666], ["Y", 0.3363, 0.3648, 0.9338], ["O", 0.7008, 0.0931, 0.8009], ["Y", 0.2011, 0.1411, 0.8403], ["Y", 0.5669, 0.8334, 0.8758], ["O", 0.1814, 0.3867, 0.9044], ["Y", 0.0154, 0.3582, 0.9384], ["O", 0.4092, 0.2762, 0.8594], ["O", 0.2684, 0.2219, 0.7976], ["O", 0.8704, 0.1835, 0.6378], ["Y", 0.99, 0.4497, 0.7344], ["O", 0.6715, 0.4169, 0.8331], ["Y", 0.1562, 0.6792, 0.6705], ["O", 0.8472, 0.3102, 0.8499], ["O", 0.5136, 0.4941, 0.9072], ["O", 0.9832, 0.9975, 0.9568], ["Y", 0.1434, 0.6866, 0.7995], ["Y", 0.9089, 0.8527, 0.8775], ["O", 0.0371, 0.8024, 0.6929], ["O", 0.3425, 0.9909, 0.9103], ["Y", 0.6541, 0.6516, 0.9367], ["Y", 0.5255, 0.6966, 0.6693], ["O", 0.5767, 0.5469, 0.7866], ["Y", 0.157, 0.9918, 0.932], ["Al", 0.3662, 0.2099, 0.7233], ["O", 0.1862, 0.8472, 0.6402], ["O", 0.4917, 0.9379, 0.8474], ["Y", 0.8419, 0.0027, 0.6629], ["Y", 0.2695, 0.8683, 0.8688], ["Y", 0.7189, 0.4628, 0.7861], ["Y", 0.9684, 0.6335, 0.9313], ["O", 0.1687, 0.8217, 0.9577], ["Y", 0.8962, 0.8719, 0.7985], ["Y", 0.0367, 0.8163, 0.7404], ["Y", 0.5424, 0.1712, 0.9316], ["Y", 0.8186, 0.6518, 0.6888], ["Y", 0.5458, 0.1916, 0.844], ["O", 0.9298, 0.4523, 0.9032], ["Y", 0.1843, 0.9999, 0.669], ["O", 0.0961, 0.2724, 0.8514], ["O", 0.3156, 0.0242, 0.8335], ["Y", 0.7764, 0.999, 0.9357], ["O", 0.3411, 0.683, 0.6447], ["O", 0.7433, 0.9117, 0.8393], ["O", 0.349, 0.1605, 0.6406], ["O", 0.0815, 0.3081, 0.7378], ["O", 0.6762, 0.833, 0.7711], ["O", 0.0155, 0.4995, 0.6409], ["Al", 0.6689, 0.1758, 0.7721], ["O", 0.8323, 0.665, 0.9591], ["O", 0.8047, 0.6502, 0.6438], ["O", 0.0242, 0.0116, 0.6425], ["O", 0.0991, 0.8771, 0.7855], ["O", 0.2317, 0.5399, 0.81], ["O", 0.7696, 0.8304, 0.6957], ["O", 0.2761, 0.229, 0.6929], ["O", 0.0146, 0.9254, 0.8387], ["O", 0.6438, 0.2358, 0.8894], ["O", 0.8084, 0.3408, 0.763], ["O", 0.0602, 0.8102, 0.9008], ["Y", 0.3394, 0.7523, 0.7358], ["O", 0.5862, 0.9666, 0.9137], ["Y", 0.8737, 0.1419, 0.8296], ["Y", 0.3279, 0.0393, 0.7857], ["O", 0.9438, 0.9548, 0.747], ["O", 0.1732, 0.347, 0.9628], ["O", 0.5368, 0.8229, 0.7104], ["O", 0.7722, 0.1201, 0.6929], ["O", 0.8969, 0.186, 0.8996], ["Y", 0.5388, 0.0423, 0.701], ["Al", 0.8193, 0.2876, 0.8869], ["Al", 0.0687, 0.228, 0.8876], ["O", 0.4765, 0.5168, 0.9635], ["O", 0.736, 0.8293, 0.9045], ["O", 0.5483, 0.2152, 0.7888], ["O", 0.0328, 0.5296, 0.9621], ["O", 0.1105, 0.6582, 0.752], ["O", 0.3806, 0.5843, 0.7506], ["Y", 0.8889, 0.5343, 0.8508], ["O", 0.79, 0.626, 0.8761], ["Y", 0.2368, 0.5359, 0.8581], ["O", 0.0942, 0.0871, 0.8944], ["Y", 0.8399, 0.329, 0.6642], ["Y", 0.3546, 0.4531, 0.789], ["Y", 0.6058, 0.6408, 0.7435], ["O", 0.6595, 0.3187, 0.6434], ["O", 0.4775, 0.5053, 0.6409], ["O", 0.3196, 0.8825, 0.6986], ["O", 0.5128, 0.2259, 0.705]]}, "structure_after_r2scan": {"lattice_angstrom": [[9.567, 5.524, 0.0], [-9.567, 5.524, 0.0], [0.0, 0.0, 46.622]], "sites_fractional": [["Ga", 0.0013, 0.5012, 0.6029], ["Ga", 0.1665, 0.8316, 0.6021], ["Ga", 0.0022, 0.9973, 0.6032], ["Ga", 0.1669, 0.3341, 0.595], ["Ga", 0.3306, 0.6673, 0.6058], ["Ga", 0.3365, 0.1668, 0.602], ["Ga", 0.4998, 0.5023, 0.6029], ["Ga", 0.6656, 0.8326, 0.6011], ["Ga", 0.4991, 0.999, 0.5948], ["Ga", 0.6658, 0.3346, 0.6037], ["Ga", 0.8303, 0.6639, 0.6054], ["Ga", 0.8377, 0.1654, 0.6003], ["N", 0.168, 0.6661, 0.5884], ["N", 0.3328, 1.0, 0.587], ["N", 0.1678, 0.166, 0.5882], ["N", 0.333, 0.5035, 0.5884], ["N", 0.4965, 0.8303, 0.5879], ["N", 0.5012, 0.3351, 0.5885], ["N", 0.666, 0.6665, 0.5883], ["N", 0.836, 0.9976, 0.5877], ["N", 0.6682, 0.1675, 0.5883], ["N", 0.8326, 0.4984, 0.5891], ["N", 0.9985, 0.8304, 0.5889], ["N", 0.0009, 0.335, 0.5868], ["Ga", 0.1671, 0.6664, 0.547], ["Ga", 0.3314, 0.9995, 0.5453], ["Ga", 0.1664, 0.1648, 0.5458], ["Ga", 0.3354, 0.5027, 0.5461], ["Ga", 0.4991, 0.8308, 0.5458], ["Ga", 0.5009, 0.3343, 0.5468], ["Ga", 0.6676, 0.6663, 0.5469], ["Ga", 0.8341, 0.9991, 0.5463], ["Ga", 0.6681, 0.169, 0.5458], ["Ga", 0.8333, 0.5007, 0.5473], ["Ga", 0.9987, 0.8318, 0.5472], ["Ga", 0.9993, 0.3346, 0.5452], ["N", 0.0, 0.5, 0.5324], ["N", 0.1667, 0.8333, 0.5324], ["N", 0.0, 0.0, 0.5324], ["N", 0.1667, 0.3333, 0.5324], ["N", 0.3333, 0.6667, 0.5324], ["N", 0.3333, 0.1667, 0.5324], ["N", 0.5, 0.5, 0.5324], ["N", 0.6667, 0.8333, 0.5324], ["N", 0.5, 0.0, 0.5324], ["N", 0.6667, 0.3333, 0.5324], ["N", 0.8333, 0.6667, 0.5324], ["N", 0.8333, 0.1667, 0.5324], ["Ga", 0.0, 0.5, 0.4904], ["Ga", 0.1667, 0.8333, 0.4904], ["Ga", 0.0, 0.0, 0.4904], ["Ga", 0.1667, 0.3333, 0.4904], ["Ga", 0.3333, 0.6667, 0.4904], ["Ga", 0.3333, 0.1667, 0.4904], ["Ga", 0.5, 0.5, 0.4904], ["Ga", 0.6667, 0.8333, 0.4904], ["Ga", 0.5, 0.0, 0.4904], ["Ga", 0.6667, 0.3333, 0.4904], ["Ga", 0.8333, 0.6667, 0.4904], ["Ga", 0.8333, 0.1667, 0.4904], ["N", 0.1667, 0.6667, 0.4767], ["N", 0.3333, 1.0, 0.4767], ["N", 0.1667, 0.1667, 0.4767], ["N", 0.3333, 0.5, 0.4767], ["N", 0.5, 0.8333, 0.4767], ["N", 0.5, 0.3333, 0.4767], ["N", 0.6667, 0.6667, 0.4767], ["N", 0.8333, 1.0, 0.4767], ["N", 0.6667, 0.1667, 0.4767], ["N", 0.8333, 0.5, 0.4767], ["N", 0.0, 0.8333, 0.4767], ["N", 1.0, 0.3333, 0.4767], ["Ga", 0.1667, 0.6667, 0.4347], ["Ga", 0.3333, 1.0, 0.4347], ["Ga", 0.1667, 0.1667, 0.4347], ["Ga", 0.3333, 0.5, 0.4347], ["Ga", 0.5, 0.8333, 0.4347], ["Ga", 0.5, 0.3333, 0.4347], ["Ga", 0.6667, 0.6667, 0.4347], ["Ga", 0.8333, 1.0, 0.4347], ["Ga", 0.6667, 0.1667, 0.4347], ["Ga", 0.8333, 0.5, 0.4347], ["Ga", 0.0, 0.8333, 0.4347], ["Ga", 1.0, 0.3333, 0.4347], ["N", 0.0, 0.5, 0.421], ["N", 0.1667, 0.8333, 0.421], ["N", 0.0, 0.0, 0.421], ["N", 0.1667, 0.3333, 0.421], ["N", 0.3333, 0.6667, 0.421], ["N", 0.3333, 0.1667, 0.421], ["N", 0.5, 0.5, 0.421], ["N", 0.6667, 0.8333, 0.421], ["N", 0.5, 0.0, 0.421], ["N", 0.6667, 0.3333, 0.421], ["N", 0.8333, 0.6667, 0.421], ["N", 0.8333, 0.1667, 0.421], ["Ga", 0.0, 0.5, 0.379], ["Ga", 0.1667, 0.8333, 0.379], ["Ga", 0.0, 0.0, 0.379], ["Ga", 0.1667, 0.3333, 0.379], ["Ga", 0.3333, 0.6667, 0.379], ["Ga", 0.3333, 0.1667, 0.379], ["Ga", 0.5, 0.5, 0.379], ["Ga", 0.6667, 0.8333, 0.379], ["Ga", 0.5, 0.0, 0.379], ["Ga", 0.6667, 0.3333, 0.379], ["Ga", 0.8333, 0.6667, 0.379], ["Ga", 0.8333, 0.1667, 0.379], ["N", 0.1667, 0.6667, 0.3653], ["N", 0.3333, 1.0, 0.3653], ["N", 0.1667, 0.1667, 0.3653], ["N", 0.3333, 0.5, 0.3653], ["N", 0.5, 0.8333, 0.3653], ["N", 0.5, 0.3333, 0.3653], ["N", 0.6667, 0.6667, 0.3653], ["N", 0.8333, 1.0, 0.3653], ["N", 0.6667, 0.1667, 0.3653], ["N", 0.8333, 0.5, 0.3653], ["N", 0.0, 0.8333, 0.3653], ["N", 1.0, 0.3333, 0.3653], ["H", 0.3333, 1.0, 0.3434], ["H", 0.1667, 0.1667, 0.3434], ["H", 0.3333, 0.5, 0.3434], ["H", 0.5, 0.8333, 0.3434], ["H", 0.6667, 0.6667, 0.3434], ["H", 0.6667, 0.1667, 0.3434], ["H", 0.8333, 0.5, 0.3434], ["H", 0.0, 0.8333, 0.3434], ["H", 1.0, 0.3333, 0.3434], ["Ga", 0.0012, 0.5011, 0.0009], ["Ga", 0.1675, 0.8327, 0.9977], ["Ga", 0.997, 0.9995, 0.9965], ["Ga", 0.1646, 0.3318, 0.0021], ["Ga", 0.333, 0.6655, 0.0088], ["Ga", 0.3335, 0.1685, 0.9973], ["Ga", 0.4977, 0.5008, 0.0013], ["Ga", 0.6645, 0.8295, 0.0], ["Ga", 0.5024, 0.0088, 0.0002], ["Ga", 0.6696, 0.3371, 0.9976], ["Ga", 0.8362, 0.6668, 0.9989], ["Ga", 0.8314, 0.1673, 0.0003], ["N", 0.1674, 0.6695, 0.0145], ["N", 0.3306, 0.0014, 0.0127], ["N", 0.1655, 0.1634, 0.0128], ["N", 0.3316, 0.4989, 0.0161], ["N", 0.4998, 0.8364, 0.0138], ["N", 0.4986, 0.3328, 0.0129], ["N", 0.6686, 0.6654, 0.0138], ["N", 0.8317, 0.9985, 0.0131], ["N", 0.6683, 0.1714, 0.0142], ["N", 0.8353, 0.5019, 0.0137], ["N", 0.0019, 0.8347, 0.0122], ["N", 0.9987, 0.3339, 0.0146], ["Ga", 0.1645, 0.6675, 0.0566], ["Ga", 0.3323, 0.0005, 0.0547], ["Ga", 0.1665, 0.1646, 0.0548], ["Ga", 0.3332, 0.4979, 0.0574], ["Ga", 0.5025, 0.8364, 0.0564], ["Ga", 0.4998, 0.332, 0.0548], ["Ga", 0.6678, 0.6666, 0.0555], ["Ga", 0.8344, 0.0004, 0.0549], ["Ga", 0.6675, 0.1683, 0.0554], ["Ga", 0.8325, 0.4999, 0.0552], ["Ga", 0.0001, 0.834, 0.0544], ["Ga", 0.9993, 0.3331, 0.0559], ["N", 0.0, 0.5, 0.0694], ["N", 0.1667, 0.8333, 0.0694], ["N", 0.0, 0.0, 0.0694], ["N", 0.1667, 0.3333, 0.0694], ["N", 0.3333, 0.6667, 0.0694], ["N", 0.3333, 0.1667, 0.0694], ["N", 0.5, 0.5, 0.0694], ["N", 0.6667, 0.8333, 0.0694], ["N", 0.5, 0.0, 0.0694], ["N", 0.6667, 0.3333, 0.0694], ["N", 0.8333, 0.6667, 0.0694], ["N", 0.8333, 0.1667, 0.0694], ["Ga", 0.0, 0.5, 0.1114], ["Ga", 0.1667, 0.8333, 0.1114], ["Ga", 0.0, 0.0, 0.1114], ["Ga", 0.1667, 0.3333, 0.1114], ["Ga", 0.3333, 0.6667, 0.1114], ["Ga", 0.3333, 0.1667, 0.1114], ["Ga", 0.5, 0.5, 0.1114], ["Ga", 0.6667, 0.8333, 0.1114], ["Ga", 0.5, 0.0, 0.1114], ["Ga", 0.6667, 0.3333, 0.1114], ["Ga", 0.8333, 0.6667, 0.1114], ["Ga", 0.8333, 0.1667, 0.1114], ["N", 0.1667, 0.6667, 0.1251], ["N", 0.3333, 1.0, 0.1251], ["N", 0.1667, 0.1667, 0.1251], ["N", 0.3333, 0.5, 0.1251], ["N", 0.5, 0.8333, 0.1251], ["N", 0.5, 0.3333, 0.1251], ["N", 0.6667, 0.6667, 0.1251], ["N", 0.8333, 1.0, 0.1251], ["N", 0.6667, 0.1667, 0.1251], ["N", 0.8333, 0.5, 0.1251], ["N", 0.0, 0.8333, 0.1251], ["N", 1.0, 0.3333, 0.1251], ["Ga", 0.1667, 0.6667, 0.1671], ["Ga", 0.3333, 1.0, 0.1671], ["Ga", 0.1667, 0.1667, 0.1671], ["Ga", 0.3333, 0.5, 0.1671], ["Ga", 0.5, 0.8333, 0.1671], ["Ga", 0.5, 0.3333, 0.1671], ["Ga", 0.6667, 0.6667, 0.1671], ["Ga", 0.8333, 1.0, 0.1671], ["Ga", 0.6667, 0.1667, 0.1671], ["Ga", 0.8333, 0.5, 0.1671], ["Ga", 0.0, 0.8333, 0.1671], ["Ga", 1.0, 0.3333, 0.1671], ["N", 0.0, 0.5, 0.1809], ["N", 0.1667, 0.8333, 0.1809], ["N", 0.0, 0.0, 0.1809], ["N", 0.1667, 0.3333, 0.1809], ["N", 0.3333, 0.6667, 0.1809], ["N", 0.3333, 0.1667, 0.1809], ["N", 0.5, 0.5, 0.1809], ["N", 0.6667, 0.8333, 0.1809], ["N", 0.5, 0.0, 0.1809], ["N", 0.6667, 0.3333, 0.1809], ["N", 0.8333, 0.6667, 0.1809], ["N", 0.8333, 0.1667, 0.1809], ["Ga", 0.0, 0.5, 0.2228], ["Ga", 0.1667, 0.8333, 0.2228], ["Ga", 0.0, 0.0, 0.2228], ["Ga", 0.1667, 0.3333, 0.2228], ["Ga", 0.3333, 0.6667, 0.2228], ["Ga", 0.3333, 0.1667, 0.2228], ["Ga", 0.5, 0.5, 0.2228], ["Ga", 0.6667, 0.8333, 0.2228], ["Ga", 0.5, 0.0, 0.2228], ["Ga", 0.6667, 0.3333, 0.2228], ["Ga", 0.8333, 0.6667, 0.2228], ["Ga", 0.8333, 0.1667, 0.2228], ["N", 0.1667, 0.6667, 0.2366], ["N", 0.3333, 1.0, 0.2366], ["N", 0.1667, 0.1667, 0.2366], ["N", 0.3333, 0.5, 0.2366], ["N", 0.5, 0.8333, 0.2366], ["N", 0.5, 0.3333, 0.2366], ["N", 0.6667, 0.6667, 0.2366], ["N", 0.8333, 1.0, 0.2366], ["N", 0.6667, 0.1667, 0.2366], ["N", 0.8333, 0.5, 0.2366], ["N", 0.0, 0.8333, 0.2366], ["N", 1.0, 0.3333, 0.2366], ["H", 0.3333, 1.0, 0.2584], ["H", 0.1667, 0.1667, 0.2584], ["H", 0.3333, 0.5, 0.2584], ["H", 0.5, 0.8333, 0.2584], ["H", 0.6667, 0.6667, 0.2584], ["H", 0.6667, 0.1667, 0.2584], ["H", 0.8333, 0.5, 0.2584], ["H", 0.0, 0.8333, 0.2584], ["H", 1.0, 0.3333, 0.2584], ["O", 0.4524, 0.5827, 0.8586], ["O", 0.9266, 0.078, 0.7894], ["Y", 0.754, 0.9583, 0.7335], ["O", 0.5056, 0.0233, 0.9617], ["O", 0.8923, 0.4798, 0.697], ["Y", 0.5456, 0.8648, 0.8048], ["O", 0.6444, 0.8085, 0.9613], ["Y", 0.5629, 0.4666, 0.8659], ["O", 0.1234, 0.6462, 0.8493], ["O", 0.6718, 0.3477, 0.9592], ["O", 0.1972, 0.555, 0.7047], ["O", 0.6119, 0.0425, 0.7487], ["O", 0.3279, 0.7101, 0.8942], ["O", 0.3383, 0.3089, 0.7468], ["Y", 0.2684, 0.4068, 0.714], ["O", 0.3328, 0.1738, 0.9559], ["O", 0.6547, 0.8489, 0.6398], ["O", 0.5136, 0.516, 0.699], ["O", 0.7988, 0.6272, 0.7424], ["O", 0.9103, 0.5978, 0.8081], ["Y", 0.0997, 0.1383, 0.7599], ["O", 0.842, 0.1736, 0.9611], ["Y", 0.3922, 0.8454, 0.9336], ["O", 0.2376, 0.0325, 0.7408], ["O", 0.351, 0.8422, 0.7818], ["Y", 0.4799, 0.3322, 0.6669], ["Y", 0.3313, 0.3563, 0.9348], ["O", 0.6774, 0.0906, 0.808], ["Y", 0.204, 0.13, 0.8429], ["Y", 0.5592, 0.8071, 0.875], ["O", 0.1792, 0.3718, 0.9049], ["Y", 0.011, 0.346, 0.9387], ["O", 0.4123, 0.2511, 0.8604], ["O", 0.2416, 0.2003, 0.7989], ["O", 0.8627, 0.1742, 0.6384], ["Y", 0.9758, 0.4313, 0.7349], ["O", 0.669, 0.3959, 0.8337], ["Y", 0.1556, 0.6727, 0.671], ["O", 0.8549, 0.293, 0.8503], ["O", 0.5286, 0.4383, 0.9122], ["O", 0.9889, 0.9934, 0.957], ["Y", 0.1389, 0.6781, 0.8008], ["Y", 0.907, 0.8371, 0.8764], ["O", 0.0348, 0.7907, 0.6928], ["O", 0.3463, 0.9883, 0.9101], ["Y", 0.656, 0.6335, 0.9366], ["Y", 0.5197, 0.6872, 0.6706], ["O", 0.5674, 0.5312, 0.7858], ["Y", 0.1571, 0.9817, 0.9316], ["Al", 0.3515, 0.1904, 0.7236], ["O", 0.1868, 0.8424, 0.6404], ["O", 0.4701, 0.9029, 0.8476], ["Y", 0.8322, 0.9922, 0.6637], ["Y", 0.2675, 0.8501, 0.8699], ["Y", 0.714, 0.454, 0.787], ["Y", 0.9691, 0.6229, 0.9303], ["O", 0.172, 0.8167, 0.9578], ["Y", 0.8751, 0.858, 0.7959], ["Y", 0.0336, 0.8012, 0.7408], ["Y", 0.5367, 0.1905, 0.9301], ["Y", 0.8167, 0.6438, 0.6887], ["Y", 0.5472, 0.1671, 0.8427], ["O", 0.9262, 0.436, 0.9034], ["Y", 0.1747, 0.991, 0.6688], ["O", 0.0985, 0.263, 0.8516], ["O", 0.2996, 0.9993, 0.8336], ["Y", 0.7785, 0.9858, 0.9346], ["O", 0.3375, 0.6746, 0.6449], ["O", 0.7121, 0.8805, 0.8366], ["O", 0.34, 0.1547, 0.6405], ["O", 0.0624, 0.2858, 0.7353], ["O", 0.6695, 0.8187, 0.7712], ["O", 0.0082, 0.4912, 0.6416], ["Al", 0.664, 0.1677, 0.7757], ["O", 0.8383, 0.6619, 0.9589], ["O", 0.8082, 0.6482, 0.6436], ["O", 0.0159, 0.0044, 0.6427], ["O", 0.0833, 0.8646, 0.7864], ["O", 0.2466, 0.5426, 0.8113], ["O", 0.7581, 0.8147, 0.6951], ["O", 0.2651, 0.2122, 0.6929], ["O", 0.9812, 0.9553, 0.8373], ["O", 0.6437, 0.2191, 0.8885], ["O", 0.8045, 0.3307, 0.766], ["O", 0.0622, 0.8026, 0.9], ["Y", 0.3251, 0.7288, 0.7368], ["O", 0.5896, 0.9436, 0.9121], ["Y", 0.8726, 0.115, 0.8302], ["Y", 0.313, 0.0274, 0.786], ["O", 0.9375, 0.9351, 0.7453], ["O", 0.1719, 0.3441, 0.9636], ["O", 0.532, 0.8084, 0.7135], ["O", 0.7583, 0.1057, 0.6934], ["O", 0.8968, 0.1706, 0.9001], ["Y", 0.532, 0.0269, 0.7053], ["Al", 0.819, 0.27, 0.8868], ["Al", 0.0673, 0.2145, 0.8876], ["O", 0.4723, 0.5173, 0.9632], ["O", 0.7383, 0.8092, 0.904], ["O", 0.5342, 0.2048, 0.788], ["O", 0.0282, 0.5194, 0.962], ["O", 0.0989, 0.6376, 0.7536], ["O", 0.368, 0.5622, 0.7507], ["Y", 0.8857, 0.5121, 0.8509], ["O", 0.7944, 0.6103, 0.8769], ["Y", 0.2312, 0.5185, 0.8594], ["O", 0.0954, 0.0748, 0.8939], ["Y", 0.8305, 0.3189, 0.6647], ["Y", 0.347, 0.4354, 0.7892], ["Y", 0.5965, 0.6293, 0.7428], ["O", 0.6542, 0.315, 0.6434], ["O", 0.4787, 0.4989, 0.6414], ["O", 0.3154, 0.8623, 0.7001], ["O", 0.4995, 0.2077, 0.7057]]}, "definitions": "The barrier for holes is the channel's valence edge less the insulator's, and that for electrons is the insulator's conduction edge less the channel's. By our own rule, the glass's valence edge passes over one filled level for every 20 anions, which in oxides usually puts it 0.2 to 0.7 eV under the highest, and with nitrogen can put it further. Its conduction edge passes over up to as many empty levels that are spread over fewer than ten atoms.", "run_times": ["r²SCAN and HSE06 on the channel's crystal (4 atoms): 11 s on 16 vCPUs (Intel Xeon).", "melt, quench and vibrations of the glass with PET-MAD, 6 runs (100 atoms): 1,407 to 1,757 s each on 4 vCPUs (AMD EPYC).", "r²SCAN relaxation of the glass in the DFT code, 6 runs (100 atoms): 154 to 314 s each on 16 vCPUs (AMD EPYC).", "levels of the glass in the DFT code, once with HSE06 and twice with dielectric-dependent PBE0, 6 runs (100 atoms): 286 to 358 s each on 16 vCPUs (AMD EPYC, Intel Xeon).", "melt and quench of the insulator on the channel with PET-MAD, 10 runs (282 atoms): 1,292 to 1,798 s each on 16 vCPUs (AMD EPYC, Intel Xeon).", "r²SCAN relaxation of the stack in the DFT code, 10 runs (372 atoms): 326 to 646 s each on 16 vCPUs (AMD EPYC, Intel Xeon)."]}